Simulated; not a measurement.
{"formula": "ZrGe2O6", "space_group": "C2/c", "property": "point defect", "of": {"defect": "Zr on Ge's site"}, "method": {"name": "r²SCAN supercell at one k-point, searched from several starting structures in PBEsol, corrected for its size, and set against HSE06's band edges", "program": "VASP 6.6.1, with our DFT code for the band edges and the permittivity, and pydefect 0.10.1 for the correction"}, "notes": ["Charges from +2 to −2 were calculated, in a supercell of 72 atoms whose images lie 10.2 Å apart. There, at one mean-value k-point, away from Γ, VASP relaxed 15 defect structures with PBEsol, and then, with r²SCAN, the best at each charge that the defect held. A relaxation stops, often at its first step in the second functional, once it is predicted to gain under 4 meV more in the first or 8 meV in the second, and that gain is counted. One that runs out of steps may have up to 50 meV left. The size correction (after Kumagai and Oba) uses a static permittivity of 7.7 to 9.5 by axis.", "An electron that might trap itself beside it wasn't sought. Only the nearest neighbours are listed, so longer bonds may be left out.", "The remaining notes are on the crystal's structure and ground state.", "The gap in r²SCAN is typically 20 to 30% too narrow, by our tests."], "caution": "Some of these results are doubtful; see the notes after them.", "values": {"stable_charges": null, "transition_levels": null}, "structure": {"cell": {"a": 10.239, "b": 9.358, "c": 5.659, "beta": 109.38}, "sites": [["Zr", "4e", 0, 0.1094, 0.25], ["Ge", "8f", 0.2014, 0.4182, 0.2507], ["O", "8f", 0.1159, 0.0618, 0.6303], ["O", "8f", 0.1339, 0.492, 0.9538], ["O", "8f", 0.1455, 0.2426, 0.23]], "relaxed_in": "r²SCAN", "starting_structure": "a calculated one from the Alexandria database"}, "ground_state": {"method": "r²SCAN", "program": "our DFT code", "energy_above_hull_meV_per_atom": 69, "magnetic_order": "none"}, "notes_on_the_results": {"notes": ["The band edges are HSE06's, by our DFT code, 6.1 eV apart. Aligned by the mean electrostatic potential, HSE06's valence-band top lies 0.83 eV below r²SCAN's, and its conduction-band bottom 0.37 eV above r²SCAN's, whose gap is 4.86 eV with the supercell's settings. Unless it is said below, a deep level stays put while those edges move, so its depth changes by that edge's shift.", "The defect's levels aren't settled, since at a charge of +2 and −2 the whole cell rearranged. Started from the same rearrangement, the perfect supercell gains nothing that matters in PBEsol, so the rearrangement is the defect's own, and reaches too far for this cell.", "The study goes on without counting those runs of the defect, so none of the numbers below is settled. That leaves no calculated state at a charge of +2 and −2, though one there may be stable. It may lie far lower, so any formation energy below may be far too high, and any charge beyond those that were calculated is a guess. As the Fermi level rises through the gap, the defect's charge goes from +1 to 0. (+1/0) lies 0.93 eV above the valence-band top and 5.12 eV below the conduction-band bottom: its hole traps itself on a single O (one with 1 Ge and 1 Zr neighbours). That comes from the closed shell's own orbital, counted from the band edge, which avoids the self-interaction that spreads such a carrier. This level moves with that edge, so HSE06's shift is no part of its depth. This study doesn't try the perfect crystal, which may trap a hole as deeply by itself.", "At a charge of 0, it has 4 O at 1.94 to 2.02 Å, where Ge had 4 O at 1.73 to 1.77 Å. At a charge of +1 the defect has the trapped hole. 77% of its orbital is on one O, with 9% on another O nearby. The first O's bond to Ge, of 1.74 Å, lengthens by 0.07 Å, and its bond to Zr, of 1.94 Å, lengthens by 0.20 Å. The angle between those two bonds opens from 140° to 155°.", "Formation energy, not settled: 1.11 eV with the Fermi level in mid-gap (0.18 eV at the valence-band top and 1.11 eV at the conduction-band bottom), under the conditions of growth that favour the defect most, with chemical potentials, counted from the elements at 0 K, of −5.90 eV for Zr and 0.00 eV for Ge, in equilibrium with solid GeO₂ from the Materials Project and solid ZrGeO₄ from the Materials Project. These energies put the crystal 69 meV per atom above its competing phases of other formulas, so it is taken as level with them, which narrows the chemical potentials' range or fixes them.", "At a charge of +1 the defect can capture an electron from the conduction-band bottom, which frees 5.12 eV. Its luminescence isn't settled, since its levels aren't, so these numbers are only for information. The atoms then move, by 4.3 amu^½ Å in mass-weighted distance, and give 1.43 eV to phonons, so the emission peaks at 3.69 eV. Of that relaxation, 0.36 eV is the correction for the cell's size, mostly for the ions' polarisation beyond it. The motion and its forces are only those within the cell. By the forces that set off that motion, the phonons' mean energy is 54 meV, and so the Huang–Rhys factor is 27. That makes the band 0.65 eV wide at half its height in the cold, and 0.74 eV at 300 K. The two states' parabolas cross 2.4 eV up, which is the classical barrier to capture without light. Any error in HSE06's gap passes into these energies.", "At a charge of +2 and −2 at least one starting structure didn't settle, or rearranged the whole cell, and is left out. Where Zr has a partly filled d or f shell, its levels are less sure, since r²SCAN misplaces such a shell.", "These further numbers aren't settled. States at a charge of +2 and −2 aren't counted, since the whole cell rearranged. If they are counted, then by r²SCAN's own states, at +2, +1, 0 and −2, without the trapped one, (+2/0) lies 0.32 eV above the valence-band top, and (0/−2) lies 0.82 eV below the conduction-band bottom."], "on_the_method": {"known_error": "This sort of defect wasn't checked systematically, but donors' levels deeper than 0.1 eV were 0.4 eV from measured ones on average, and anion vacancies' 0.6 eV; formation energies were 0.5 eV off for Schottky and Frenkel pairs, nearly all in halides, and a like calculation of neutral oxygen vacancies was 0.8 eV off."}}, "run_times": {"this_property": ["Our DFT code, r²SCAN single point (18 atoms, 36 k-points): 9 s on 4 vCPUs (AMD EPYC).", "Our DFT code, HSE06 single point with band energies (18 atoms, 24 k-points, bands at 1 k-point): 59 s on 16 vCPUs (AMD EPYC).", "Our DFT code, r²SCAN single point with band energies (18 atoms, 75 k-points, bands at 4 k-points): 16 s on 4 vCPUs (AMD EPYC).", "Our DFT code, r²SCAN DFPT Γ-point phonons, permittivity and Born charges with their ground state (18 atoms, 36 k-points, further k-points of its own for the field's response): 51 s on 16 vCPUs (AMD EPYC).", "pydefect, finite-size charge corrections, 21 runs: 2 to 6 s each on 4 vCPUs (AMD EPYC), summing to 65 s.", "Its runs, timed or not, include those on the perfect crystal, and any on an element, but not those behind its hull of competing phases."]}}